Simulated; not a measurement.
{"fragment": "PH", "formula": "PH", "face": "Mo(110)", "about": "Part of a network of reactions for the thermal atomic layer deposition of Mo on itself. The slab was cut from the crystal at rev-vdW-DF2's lattice (a = 3.149 Å), and is 6.7 Å thick, with its lowest 50% of atoms held. In rev-vdW-DF2's tests of this slab with Cl, CO and an adatom, a finer k-mesh than the energies' moved an energy of adsorption by up to 0.03 eV (1.5%), a wider cell (where the site was the same) by 0.02 eV (0.8%), and more held layers by 0.02 eV (0.9%), where the percentages are of those energies' mean size. ", "method": "Plane-wave PAW DFT. rev-vdW-DF2 made the structures and vibrations, from starts that learned potentials proposed, and r²SCAN+rVV10, optB88-vdW and RPBE are single points on those structures. optB88-vdW is close kin to rev-vdW-DF2, so their agreement shows little, and RPBE has no dispersion, so it binds large fragments too weakly. A star marks what is adsorbed. Each fragment is alone in its cell on a clean face, where a film that grows is crowded and rough. Energies are electronic, with no zero-point energy unless they say so. The slab is Mo64, with its lowest 32 atoms held, in a cell of 1.12 nm² by 22.5 Å, with a dipole correction. Its k-mesh is 2×2 shifted for structures and 3×3 for energies, which are extrapolated from a Gaussian smearing of 0.2 eV. Each energy had a search for lower electronic states. rev-vdW-DF2's also tested for a magnet, and the other methods have spin only where it found one. Free molecules and solids were relaxed in rev-vdW-DF2 too, in cells and meshes of their own, and each method has one cutoff for them and the slab. Atoms count as bonded within 1.22 times the sum of their covalent radii plus 0.1 Å, and hollows of different stacking aren't told apart. Wavenumbers are with the slab held still, so by the reduced mass the stretch of a bond to one of its atoms is too low, by up to about half where that atom is much the lighter.", "search": "The learned potential PET-MAD relaxed 32 starts, which were made by docking it at random sites. It then tried 16 changes to the lowest. Another learned potential relaxed 48 more starts. DFT relaxed 2 of the proposed structures.", "known_errors": ["Against 9 binding energies of H, O and small molecules on Ru, Rh and Ir, derived from measurements, the mean absolute error was 0.33 eV (29% of the mean size) in rev-vdW-DF2, 0.49 (43%) in r²SCAN+rVV10, 0.33 (29%) in optB88-vdW and 0.29 (25%) in RPBE. In rev-vdW-DF2, all of them were too strong. RPBE's error is mostly that of NH₃ and two alkanes, which it binds too weakly or not at all. In rev-vdW-DF2, 7 differences between them of over 0.2 eV (0.61 on average) were 25% off, and 100% had the right sign. So rev-vdW-DF2 missed our pass mark (0.2 eV and 25%, with differences under 50% off and 85% right in sign). Trends between faces are barely tested. No measured case had a halogen, a precursor or a large ligand, or was on Mo or a compound.", "A random 75 early fragments were searched again, about three times as hard and from another seed. In rev-vdW-DF2 that found a state over 0.1 eV lower (3% of a mean formation energy) in 6 of them, by at most 0.8 eV. The larger ones among them had had about 50 to 65 starts on PET-MAD, where later ones have 112."], "first_starts_that_became_something_else_on_PET-MAD": {"H* + P*": 20}, "formation_energy_eV": {"reaction": "PH3(g) → PH* + H2(g)", "rev-vdW-DF2": -2.38, "r²SCAN+rVV10": -2.6, "optB88-vdW": -2.3, "RPBE": -1.94, "range": "0.66 eV, 29% of their mean size (0.30 eV without RPBE)", "signs": "agree"}, "in_rev-vdW-DF2": {"bonded": "P to 4 Mo", "bonds_to_the_slab_Å": {"P1–Mo(s)": [2.39, 2.39, 2.71, 2.71]}, "own_bonds_Å": {"P1–H2": 1.43}, "bader_charge_e": -0.66, "bader_charges_e": {"P1": -0.26, "H2": -0.41}, "work_function_eV": {"clean": 4.84, "with_it": 4.7}, "d_band_centre_of_the_bonded_atoms_when_clean_eV": -0.21, "largest_move_of_a_slab_atom_Å": 0.12, "wavenumbers_cm-1": "128 273 337 457 499 2259", "poses_and_their_eV_above_it_on_the_structures_mesh": [["P to 4 Mo", 0.0], ["P to 3 Mo; H to 1 Mo", 0.2]], "structure_Å": "P1 0.00 0.00 1.69; H2 0.00 0.00 3.12; Mo(s) 1.80 -1.27 0.10; Mo(s) 0.98 1.38 0.00; Mo(s) -0.98 -1.38 0.00; Mo(s) -1.80 1.27 0.10"}, "run_times": ["a search for a fragment's poses with the learned potential PET-MAD (66 atoms): 95 s on 16 vCPUs (AMD EPYC).", "relaxations with a learned potential, and not DFT (66 atoms): 5 s on one shared H100.", "rev-vdW-DF2 relaxation of a slab, 3 runs (64 to 66 atoms): 29 to 82 s each on 16 vCPUs (AMD EPYC).", "rev-vdW-DF2 single point on a slab, with a search for lower electronic states, 3 runs (64 to 66 atoms): 19 to 346 s each on 16 vCPUs (AMD EPYC).", "r²SCAN+rVV10 single point on a slab, with a search for lower electronic states, 2 runs (64 to 66 atoms): 123 to 176 s each on 16 vCPUs (AMD EPYC).", "optB88-vdW single point on a slab, with a search for lower electronic states, 2 runs (64 to 66 atoms): 37 to 68 s each on 16 vCPUs (AMD EPYC).", "RPBE single point on a slab, with a search for lower electronic states, 2 runs (64 to 66 atoms): 32 to 48 s each on 16 vCPUs (AMD EPYC).", "rev-vdW-DF2 force constants of an adsorbate by finite differences in the DFT code (66 atoms): 195 s on 16 vCPUs (AMD EPYC)."]}